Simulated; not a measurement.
{"material": "amorphous Pb₁₀Te₉₀ oxide", "nominal_atomic_percent": {"O": 65.52, "Pb": 3.45, "Te": 31.03}, "how_its_cells_were_made": "The learned potential PET-MAD-S 1.6 cooled 6 melts of about 100 atoms (starting temperature 2600 to 3000 K) at 57 to 67 K/ps, with its pressure corrected to DFT's, to 45% of their starting temperature, and then to 300 K in a few ps. VASP, in r²SCAN+rVV10 without spin, then relaxed each glass's atoms and volume at 0 K. Springs kept the hot anions from pairing. So fast a quench leaves more disorder than a real glass has, and the composition may really crystallise or unmix.", "cell": "Number 3 of 6. One cell's values scatter about the glass's.", "atoms_in_the_cell": {"O": 65, "Pb": 3, "Te": 31}, "structure": {"method": "A learned potential's quench, last relaxed in r²SCAN+rVV10 by our DFT code.", "cubic_cell_side_angstrom": 11.624, "positions_angstrom": {"O": [[3.97, 3.74, 3.99], [9.55, 7.58, 9.82], [10.95, 5.19, 2.11], [11.0, 8.23, 7.59], [10.13, 2.41, 9.61], [9.08, 6.18, 6.51], [4.25, 6.67, 11.2], [2.0, 5.56, 3.43], [1.41, 10.32, 8.28], [2.02, 9.1, 5.89], [9.33, 0.74, 1.61], [4.09, 11.04, 8.53], [5.19, 10.24, 2.52], [11.47, 10.81, 2.88], [10.12, 9.57, 0.72], [7.95, 2.1, 3.7], [2.16, 6.4, 5.83], [2.19, 2.18, 0.92], [8.49, 8.96, 5.42], [6.35, 0.56, 7.44], [2.43, 10.51, 1.61], [5.91, 10.36, 5.12], [9.51, 4.63, 4.4], [9.34, 8.38, 2.98], [4.79, 6.32, 3.9], [0.57, 8.02, 10.15], [0.95, 11.57, 5.34], [6.61, 1.33, 0.74], [4.63, 3.05, 11.19], [10.05, 3.58, 6.93], [6.68, 6.82, 10.12], [5.45, 9.08, 11.47], [6.35, 5.7, 7.65], [2.48, 3.7, 10.01], [8.31, 0.01, 5.75], [1.06, 1.42, 10.02], [6.34, 7.42, 5.56], [11.39, 2.59, 2.35], [3.29, 10.61, 4.14], [2.69, 5.72, 8.45], [6.39, 11.2, 10.0], [10.42, 1.13, 4.33], [1.85, 1.76, 7.38], [11.55, 3.81, 11.5], [0.95, 2.74, 4.86], [3.46, 7.34, 2.01], [7.88, 8.33, 0.51], [11.51, 7.37, 4.63], [6.78, 8.44, 3.21], [4.36, 3.4, 7.94], [4.53, 11.48, 0.4], [8.99, 10.49, 8.1], [3.37, 8.52, 9.17], [1.67, 6.01, 0.15], [3.43, 1.42, 5.29], [8.56, 5.16, 9.09], [8.77, 2.97, 0.16], [9.24, 0.22, 10.47], [6.2, 3.86, 2.42], [8.36, 5.97, 2.11], [10.98, 0.74, 7.92], [6.91, 2.31, 9.74], [6.52, 4.25, 5.21], [0.77, 8.38, 1.63], [4.26, 7.6, 6.91]], "Pb": [[7.7, 3.65, 7.52], [0.31, 5.66, 9.96], [10.92, 9.49, 5.67]], "Te": [[9.14, 0.73, 8.59], [8.8, 0.46, 3.42], [7.34, 10.32, 6.58], [5.14, 8.99, 4.07], [5.9, 2.93, 3.99], [6.68, 3.0, 11.53], [2.45, 7.54, 7.51], [0.33, 10.14, 1.19], [10.51, 5.11, 5.98], [2.54, 2.9, 5.96], [5.22, 5.96, 6.09], [0.28, 2.34, 8.55], [2.65, 10.99, 5.93], [4.09, 4.63, 9.3], [0.58, 1.14, 3.68], [3.75, 11.55, 2.33], [6.34, 10.89, 0.27], [5.39, 0.9, 8.97], [10.82, 8.98, 9.28], [0.79, 3.99, 1.51], [2.68, 7.6, 0.31], [9.24, 4.37, 2.52], [2.71, 10.22, 9.57], [9.55, 7.78, 1.18], [8.0, 6.85, 8.65], [3.81, 5.27, 2.71], [1.7, 7.38, 4.24], [2.91, 1.98, 10.86], [8.09, 7.47, 4.28], [10.12, 1.68, 11.56], [6.09, 7.33, 0.22]]}}, "density": {"method": "The volume that VASP's r²SCAN+rVV10 gave after the learned potential's quench.", "known_error": "It was 4% from the measured density (root mean square) in 45 oxide glasses and dense films.", "g_per_cm3": 5.94}, "thermal_conductivity": {"method": "Calculated by the harmonic theory of Allen and Feldman, in r²SCAN+rVV10 without spin, by our plane-wave PAW DFT code. That relaxed the cell's atoms again at its volume, to 0.003 eV/Å, and found its force constants by perturbation theory, at 500 eV and Γ. They were interpolated to 4×4×4 wavevectors, with the long-ranged forces of the Born charges. A mode's diffusivity sums its couplings to the others by the heat flux, and we gave that sum's delta function a Gaussian's standard deviation of 0.87 meV, which is four spacings of the lower half of the modes. The modes have Bose–Einstein statistics, and the structure is frozen at every temperature. Anharmonicity, the long free paths of sound waves, any electrons' heat and a film's interfaces are left out.", "known_error": "It usually reads low, and it failed its check on films. For about 55 bulk oxide glasses at room temperature, it gave a median 0.8 of the measured value, and 0.65 to 1.1 for eight in ten. About a quarter of those were measured as diffusivities, which we multiplied by our own heat capacities. For 19 oxide and nitride films the median was 0.8 too, but that range was 0.5 to 1.6, and it predicted the changes between one laboratory's films no better than assuming none. In–Zn and In–Ga–Zn oxides read 0.45 to 0.75, and no oxide of Hf or Zr could be checked. Other temperatures are nearly unchecked, and the cold values can be much lower still, as Si₃N₄'s was at 100 K.", "cautions": ["Some of these results are doubtful; see the notes after them."], "at_300_k_w_per_m_k": 0.533, "along_x_y_and_z_at_300_k_w_per_m_k": [0.553, 0.48, 0.565], "by_temperature_w_per_m_k": {"100 K": 0.31, "150 K": 0.397, "200 K": 0.458, "250 K": 0.502, "300 K": 0.533, "400 K": 0.572, "500 K": 0.594, "600 K": 0.607}, "notes_on_the_results": {"cautions": ["In this cell, some interpolated modes away from Γ are imaginary, and are left out."]}}, "dielectric_response": {"method": "Perturbation theory in r²SCAN+rVV10 by our DFT code, on a shifted 2×2×2 mesh, with the ions' part from the harmonic modes at Γ. One soft mode can dominate that part in a cell.", "known_error": "These weren't themselves checked against measurements. In 356 oxide cells both constants were a median 2% above those of a method in VASP, whose static constant erred by about 25% against measured oxides. That one was 1.6 to 1.8 times too high for five of nine films with much La or Zr, and only 0.4 to 0.6 of the four highest measured constants, those of Nb₂O₅, SrTa₂O₆, LaLuO₃ and a bismuth borate.", "electronic_dielectric_constant": 4.82, "static_dielectric_constant": 43.1, "mean_born_charges_e": {"O": -2.3, "Pb": 3.23, "Te": 4.5}}, "run_times": ["r²SCAN+rVV10 relaxation, perturbation theory with a field and Allen–Feldman sums in our DFT code (99 atoms): 738 s on 16 vCPUs (AMD EPYC)."]}